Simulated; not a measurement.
{"formula": "V2Pt9In", "space_group": "P4/mmm", "property": "relaxed structure and formation energy", "method": {"name": "r²SCAN", "program": "our DFT code", "known_error": "On magnetic metals in our tests, it missed measured formation enthalpies by 0.08 eV per atom and volumes by 2% on average. Its competing phases and elements may have used any of our builds. Put on one zero, their energies agreed within 0.13 meV per atom in nine of ten, but about one magnetic run in fifty ended in another state."}, "notes": ["A learned potential took the relaxation's first steps, and DFT finished it. No distortion of lower symmetry was looked for, except any that an order of spins or orbitals brings, so the crystal may be unstable against one.", "The values with spin–orbit coupling rest on a further run, with no atom moved and the spins started along c. All the others leave it out. In our tests on six compounds, our DFT code and VASP differed by 0.01 eV per atom on average in the coupling's effect on the formation energy.", "The hull is built from a list of measured and predicted phases of these elements, in the same method. Most of those were relaxed by a learned potential and then loosely by DFT, which in a few left the potential's cell as it was.", "In our tests the cohesive energies of 22 transition metals missed by 0.4 eV per atom on average, and a compound carries its elements' errors in proportion.", "The states at the Fermi level are averaged over about 0.1 eV.", "A label such as Pt1 counts that element's sites, in the structure's order.", "The formation energy is relative to bcc V, fcc Pt and tetragonal In.", "Our list of phases has no other structure of this formula, so none was compared.", "r²SCAN can give a metal moments that are too large, or that the real one lacks, and can choose the wrong order."], "structure": {"cell": {"a": 3.923, "c": 11.885}, "sites": [["V", "2g", 0, 0, 0.3331], ["Pt", "1c", 0.5, 0.5, 0], ["Pt", "2e", 0, 0.5, 0.5], ["Pt", "2h", 0.5, 0.5, 0.3383], ["Pt", "4i", 0, 0.5, 0.1779], ["In", "1a", 0, 0, 0]], "relaxed_in": "r²SCAN", "before_relaxation": {"source": "a calculated one from the Alexandria database", "space_group": "P4/mmm", "cell": {"a": 3.955, "c": 11.93}, "sites": [["V", "2g", 0, 0, 0.3333], ["Pt", "1c", 0.5, 0.5, 0], ["Pt", "2e", 0, 0.5, 0.5], ["Pt", "2h", 0.5, 0.5, 0.3389], ["Pt", "4i", 0, 0.5, 0.179], ["In", "1a", 0, 0, 0]]}}, "values": {"formation_energy_eV_per_atom": -0.512, "energy_above_hull_meV_per_atom": 2, "cohesive_energy_eV_per_atom": 5.75, "band_gap_eV": 0.0, "states_at_fermi_level_per_eV_per_atom": 0.58, "unenhanced_sommerfeld_coefficient_mJ_per_K2_per_mol_of_atoms": 1.36, "density_g_per_cm3": 17.9, "volume_Å3_per_atom": 15.25, "magnetic_order": "antiferromagnetic", "kind_of_order_is_decided_in_this_method": true, "net_moment_μB_per_formula_unit": 0.0, "formation_energy_with_spin_orbit_eV_per_atom": -0.49, "band_gap_with_spin_orbit_eV": 0.0, "states_at_fermi_level_with_spin_orbit_per_eV_per_atom": 0.59, "dimensions_of_bonding": 3, "is_polar": false, "nearest_neighbours_Å": {"V–Pt": 2.69, "Pt–Pt": 2.74, "Pt–In": 2.77}, "neighbours": {"V": "12 Pt (4 at 2.69, 4 at 2.77 and 4 at 2.79 Å) [cuboctahedron]", "Pt1": "4 In at 2.77 Å and 8 Pt at 2.88 Å [cuboctahedron]", "Pt2": "8 Pt (4 at 2.75 and 4 at 2.77 Å) and 4 V at 2.79 Å [cuboctahedron]", "Pt3": "8 Pt (4 at 2.74 and 4 at 2.75 Å) and 4 V at 2.77 Å [cuboctahedron]", "Pt4": "2 V at 2.69 Å, 8 Pt (2 at 2.74, 4 at 2.77 and 2 at 2.88 Å) and 2 In at 2.88 Å [cuboctahedron]", "In": "12 Pt (4 at 2.77 and 8 at 2.88 Å) [cuboctahedron]"}, "shortest_distances_of_other_pairs_Å": {"V–V": 3.92, "In–In": 3.92, "V–In": 3.96}, "lowest_mixture_of_other_formulas": [{"formula": "VPt6In", "space_group": "P4/mmm", "share_of_atoms": 0.667, "formation_energy_eV_per_atom": -0.509, "structure_is_from": "Alexandria"}, {"formula": "VPt3", "space_group": "Pm-3m", "share_of_atoms": 0.333, "formation_energy_eV_per_atom": -0.524, "structure_is_from": "the Materials Project"}], "energy_above_that_mixture_meV_per_atom": 2}, "run_times": {"relaxation_and_ground_state": ["The learned potential PET-OMat, first guess at the structure, which DFT may not use (12 atoms): 12 s on 4 vCPUs (Intel Xeon).", "Our DFT code, r²SCAN single point, 7 runs (12 atoms): from 20 s (243 k-points, light settings) to 52 s (243 k-points, spin-polarised, light settings) on 4 vCPUs (Intel Xeon), summing to 4.2 min.", "Our DFT code, r²SCAN single point, 13 runs (spin-polarised): from 12 s (24 atoms, 98 k-points, light settings) to 62 s (24 atoms, 324 k-points) on 16 vCPUs, summing to 5.6 min.", "Our DFT code, r²SCAN relaxation (12 atoms, 196 k-points, spin-polarised, 5 steps): 12 s on 16 vCPUs (AMD EPYC).", "Our DFT code, r²SCAN single point with band energies (24 atoms, 324 k-points, bands at 77 k-points, spin-polarised): 51 s on 16 vCPUs (AMD EPYC).", "Our DFT code, r²SCAN single point with density of states (24 atoms, 98 k-points, 784-point k-mesh for the density of states, spin-polarised): 33 s on 16 vCPUs (AMD EPYC).", "Our DFT code, r²SCAN+SOC single point with density of states (24 atoms, 98 k-points, 784-point k-mesh for the density of states): 3.0 min on 16 vCPUs (Intel Xeon).", "Together these used 3.0 vCPU-hours."]}}